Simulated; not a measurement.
{"formula": "YRhIr", "space_group": "Imma", "property": "surface energy and work function", "of": {"face": "(1 0 1)", "terminations": ["half a plane of Y, with Ir at 0.54 Å beneath it as cut", "half a plane of Y, with Rh2Ir at 1.63 Å beneath it as cut"]}, "method": {"name": "r²SCAN on a slab", "program": "dft", "known_error": "In our r²SCAN tests, work functions were 0.2 eV too low on average and up to 0.7 (37 faces of 16 crystals), and five elements' mean surface energies within 21% of measurement; compounds' are untested."}, "notes": ["The surface stress is rough: in our test on one face of a metal, it went from 0.8 to 1.9 N/m with the mesh and the thickness.", "The cut leaves half of one plane on each side, and a face that ends in a whole plane can have very different values.", "The cut breaks 20.4 Y–Rh (3.11 to 3.13 Å), 16.4 Y–Ir (3.11 to 3.12 Å), 8.2 Rh–Ir (2.66 Å), 8.2 Y–Y (3.24 to 3.27 Å) and 4.1 Ir–Ir (2.66 Å) bonds per nm², for the two new faces together.", "The slab's two sides differ, so its energy and stress are their means, and any pair of numbers is in the order of the terminations.", "The slab is bare and stoichiometric. A learned potential (PET-OMat) chose its cut and starting positions, from which r²SCAN relaxed it, with its middle held. A reconstruction may have been missed, and no other thickness was tried.", "The values leave out spin–orbit coupling."], "structure": {"cell": {"a": 5.313, "b": 5.303, "c": 7.538}, "sites": [["Y", "4e", 0, 0.25, 0.6239], ["Rh", "4a", 0, 0, 0], ["Ir", "4c", 0.25, 0.25, 0.25]], "relaxed_in": "r²SCAN", "starting_structure": "a calculated one from the Alexandria database", "slab": {"atoms": 48, "thickness_A": 17.4, "surface_cell": {"a": 5.32, "b": 9.19, "gamma": 90.2}}}, "values": {"mean_surface_energy_J_per_m2": 2.09, "work_function_eV": [3.7, 2.98], "mean_tensile_surface_stress_averaged_over_directions_N_per_m": 2.1, "outer_atoms_move_out_from_slab_middle_A": [{"Y": -0.17}, {"Y": -0.29}]}, "ground_state": {"method": "r²SCAN", "program": "dft", "energy_above_hull_meV_per_atom": 0, "magnetic_order": "none"}, "notes_on_the_results": {"notes": ["Another cut of this face gives 2.16 J/m², as the mean of its two sides.", "Another cut of this face gives 2.11 J/m²."]}, "run_times": {"this_property": ["The learned potential PET-OMat, first guess at the structure, which DFT may not use (6 atoms): 9 s on 4 vCPUs (AMD EPYC).", "The learned potential PET-OMat, screening and relaxations of candidate slabs, 3 runs (at most 112 atoms): from 32 s (1 face) to 3.4 min (12 faces) on 16 vCPUs, summing to 4.8 min.", "r²SCAN relaxation in a fixed cell, 7 runs (cell with vacuum): from 21 s (24 atoms, 49 k-points, 5 steps) to 2.2 min (48 atoms, 28 k-points, 6 steps) on 16 vCPUs, summing to 8.6 min.", "r²SCAN single point, 12 runs: from 19 s (6 atoms, 2,178 k-points) to 3.1 min (48 atoms, 66 k-points, cell with vacuum) on 16 vCPUs, summing to 15 min.", "r²SCAN single point, 2 runs (6 atoms, 1,815 k-points): 92 to 95 s each on 4 vCPUs (Intel Xeon).", "Together these used 7.9 vCPU-hours.", "These runs were for 7 cuts of its faces together."]}}